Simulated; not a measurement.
{"formula": "NaPu4O12", "space_group": "C2/m", "property": "magnetic ground state among collinear orders", "method": {"name": "r²SCAN", "program": "dft", "known_error": "On compounds of Ce, Yb and the actinides in our tests, it told rightly whether a magnet has a net moment or is an antiferromagnet in 29 of 41, and gave moments to 30 of 43 that have no magnetic order."}, "notes": ["The moments are spins alone, and a site's is that within a sphere whose radius is about 0.4 of its atom's shortest bond.", "A label such as Pu1 counts that element's sites, in the structure's order.", "The values with spin–orbit coupling rest on a further run, with no atom moved and the spins started along c. All the others leave it out. A small change in an actinide's spin doesn't show that the coupling matters little.", "The polarisation is averaged over about 0.1 eV.", "A partly filled 5f shell has several states in r²SCAN, and a calculation can end in one that is up to 0.1 eV per atom above the lowest, with another gap and another ranking of the magnetic orders. An order of the 5f electrons can distort a crystal far more here than it really does: in our tests it strained a cubic one by 3.5%.", "The moments on plutonium are the spins alone, without the orbital moment, which opposes the spin and is usually as large or larger. The real moments on plutonium, and their order, may be quite different, or they may vanish.", "r²SCAN can give a metal moments that are too large, or that the real one lacks, and can choose the wrong order."], "caution": "Some of these results are doubtful; see the notes after them.", "values": {"magnetic_order": "ferromagnetic", "kind_of_order_is_decided_in_this_method": true, "net_moment_μB_per_formula_unit": 9.0, "magnetisation_T": 0.38, "site_moments_μB": {"Pu1": 2.25, "Pu2": 1.83, "O4": -0.11, "O1": -0.12, "O2": -0.12, "O3": -0.13}, "spin_polarisation_at_fermi_level_percent": 100, "whole_band_gap_of_the_insulating_spin_eV": 2.21, "with_spin_orbit": {"sizes_of_spin_moments_μB": {"Pu": {"from": 1.68, "to": 2.04}}, "net_spin_moment_μB_per_formula_unit": 8.41}, "without_it_on_the_same_k_points": {"sizes_of_spin_moments_μB": {"Pu": {"from": 1.83, "to": 2.25}}, "net_spin_moment_μB_per_formula_unit": 9.0}, "list_of_orders_from_another_structure_or_filling": [{"order": "parallel spins (2.5 μB on Pu)", "energy_meV_per_magnetic_atom": 0}, {"order": "spins opposed in all of the Pu–Pu pairs at 4.07 Å, none at 4.10 Å and none at 4.12 Å", "energy_meV_per_magnetic_atom": 54}, {"order": "spins opposed in none of the Pu–Pu pairs at 4.07 Å, all at 4.10 Å and none at 4.12 Å", "energy_meV_per_magnetic_atom": 58}, {"order": "spins opposed in none of the Pu–Pu pairs at 4.07 Å, none at 4.10 Å and all at 4.12 Å", "energy_meV_per_magnetic_atom": 61}, {"order": "spins opposed in all of the Pu–Pu pairs at 4.07 Å, all at 4.10 Å and all at 4.12 Å", "energy_meV_per_magnetic_atom": 155}]}, "structure": {"cell": {"a": 11.364, "b": 8.133, "c": 8.185, "beta": 133.66}, "sites": [["Na", "2a", 0, 0, 0], ["Pu", "4e", 0.25, 0.25, 0], ["Pu", "4f", 0.25, 0.25, 0.5], ["O", "4i", 0.2153, 0, 0.0194], ["O", "4i", 0.2176, 0, 0.4104], ["O", "8j", 0.0261, 0.2786, 0.8222], ["O", "8j", 0.2051, 0.2037, 0.671]], "relaxed_in": "r²SCAN", "starting_structure": "a calculated one from the Alexandria database"}, "ground_state": {"method": "r²SCAN", "program": "dft", "energy_above_hull_meV_per_atom": 108}, "notes_on_the_results": {"notes": ["By their coarse meshes of k-points, the list's energies can be several meV off.", "The runs in the list of orders had another structure, spin state or filling of the orbitals than the ground state, so their energies don't measure the coupling of its spins.", "The crystal's relaxation began in space group Immm with 17 atoms in the primitive cell, and didn't keep that symmetry.", "The pairs that O bridges at over 140° are Pu–O–Pu at 4.07 to 4.11 Å (150 to 155°).", "This is the lowest state found from 19 collinear starts. The list's distances and energies, per Pu, are from rougher runs with fewer k-points, on one structure from earlier in the search, far from the final one. With the two compared states relaxed and with the full k-points, the best other state (spins opposed in none of the pairs at 4.07 Å, all at 4.10 Å and all at 4.12 Å) lies 14.7 meV per Pu higher. The list leaves out further states, from +86 up.", "Parallel spins gain 339 meV per Pu by a distortion that changes the crystal's symmetry, to which an opposed order led, and the comparison allows for that. Much of that gain may come from another filling of the f orbitals, and not from the atoms' moves.", "It is a half-metal, with its gap in the minority spin. r²SCAN puts the filled 5f levels of plutonium too high and the empty ones too low, which can close a gap, and then makes its magnetic order and spin polarisation unreliable. Such salts are usually insulators, so the real crystal may well have a gap.", "Spin–orbit coupling takes the ground state's density of states at the Fermi level from 0.10 to 0.12 per eV per atom."]}}